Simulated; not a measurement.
{"formula": "CaAl9ZrO15(BO3)", "space_group": "P6_3/m", "property": "elastic stiffness", "method": {"name": "r²SCAN, from the stresses under strains of about 1% with the atoms relaxed, at 0 K", "program": "dft", "known_error": "In our tests of r²SCAN on semiconductors and insulators without moments, the bulk modulus was typically 6% from the measured one (167 crystals), and the shear modulus 4%, mostly too high (57)."}, "notes": ["The constants are the independent ones, in Voigt's notation, with x along a and y in the plane of a and b.", "The first three moduli are a polycrystal's, as Hill's means of Reuss's and Voigt's bounds, and they give the sound speeds and the Debye temperature. The hydrostatic bulk modulus is a single crystal's, in the limit of zero pressure. The minimum conductivity is Cahill's estimate of what vibrations alone would carry in the same solid fully disordered, at high temperature, and isn't the crystal's.", "An elastically stable crystal can still have unstable vibrations.", "The remaining notes are on the crystal's structure and ground state.", "The gap in r²SCAN is typically 20 to 30% too narrow, by our tests."], "structure": {"cell": {"a": 8.723, "c": 8.463}, "sites": [["Ca", "2b", 0, 0, 0], ["Al", "6h", 0.005, 0.3371, 0.25], ["Al", "12i", 0.0182, 0.3614, 0.5782], ["Zr", "2c", "1/3", "2/3", 0.25], ["B", "2d", "2/3", "1/3", 0.25], ["O", "6h", 0.1098, 0.781, 0.25], ["O", "6h", 0.5525, 0.3987, 0.25], ["O", "12i", 0.1071, 0.8071, 0.5821], ["O", "12i", 0.118, 0.5229, 0.0927]], "relaxed_in": "r²SCAN", "starting_structure": "a calculated one from the Materials Project"}, "values": {"bulk_modulus_GPa": 219, "shear_modulus_GPa": 130, "young_modulus_GPa": 326, "poisson_ratio": 0.25, "elastically_stable": true, "elastic_constants_GPa": {"C11": 406, "C12": 153, "C13": 107, "C33": 421, "C44": 120}, "density_g_per_cm3": 4.01, "hydrostatic_bulk_modulus_GPa": 218, "bulk_modulus_bounds_GPa": [218, 219], "shear_modulus_bounds_GPa": [129, 131], "universal_anisotropy_index": 0.07, "bulk_over_shear_modulus": 1.68, "young_moduli_along_x_y_z_GPa": [338, 338, 380], "linear_compressibilities_along_x_y_z_per_TPa": [1.48, 1.48, 1.62], "longitudinal_sound_speed_km_per_s": 9.89, "transverse_sound_speed_km_per_s": 5.7, "mean_sound_speed_km_per_s": 6.33, "debye_temperature_K": 897, "minimum_lattice_thermal_conductivity_W_per_m_K": 2.7}, "measured": ["Measured: density 4.01 g/cm³ (painite, from specific gravity).", "Measured: density 4.01 g/cm³ (painite, printed as specific gravity)."], "ground_state": {"method": "r²SCAN", "program": "dft", "energy_above_hull_meV_per_atom": 0, "magnetic_order": "none"}, "notes_on_the_results": {"notes": ["The remaining notes are on the crystal's structure and ground state.", "The crystal's relaxation began in space group P6_3 with 60 atoms in the primitive cell, and ended within 0.03 Å of the higher symmetry of space group P6_3/m."]}, "run_times": {"this_property": ["r²SCAN relaxation in a fixed cell for the elastic constants, 5 runs (60 atoms, 4×4×4 k-mesh): from 16 s (1 step) to 1.9 min (5 steps) on 16 vCPUs (AMD EPYC), summing to 5.0 min."]}}